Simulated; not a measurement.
{"formula": "TaWN", "space_group": "P4/nmm", "property": "relaxed structure and formation energy", "method": {"name": "r²SCAN", "program": "our DFT code", "known_error": "On compounds other than oxides and halides in our tests, it missed measured formation enthalpies by 0.06 eV per atom and volumes by 1.6% on average. Its competing phases and elements may have used any of our builds. Put on one zero, their energies agreed within 0.13 meV per atom in nine of ten, but about one magnetic run in fifty ended in another state."}, "notes": ["A learned potential took the relaxation's first steps, and DFT finished it. No distortion of lower symmetry was looked for, except any that an order of spins or orbitals brings, so the crystal may be unstable against one.", "The values with spin–orbit coupling rest on a further run, with no atom moved. All the others leave it out. In our tests on six compounds, our DFT code and VASP differed by 0.01 eV per atom on average in the coupling's effect on the formation energy.", "The hull is built from a list of measured and predicted phases of these elements, in the same method. Most of those were relaxed by a learned potential and then loosely by DFT, which in a few left the potential's cell as it was.", "In our tests the cohesive energies of 22 transition metals missed by 0.4 eV per atom on average, and a compound carries its elements' errors in proportion.", "The states at the Fermi level are averaged over about 0.1 eV.", "The formation energy is relative to bcc Ta, bcc W and N₂ molecules.", "Our list of phases has no other structure of this formula, so none was compared."], "values": {"formation_energy_eV_per_atom": -0.828, "energy_above_hull_meV_per_atom": 78, "cohesive_energy_eV_per_atom": 7.73, "band_gap_eV": 0.0, "states_at_fermi_level_per_eV_per_atom": 0.22, "unenhanced_sommerfeld_coefficient_mJ_per_K2_per_mol_of_atoms": 0.53, "density_g_per_cm3": 16.88, "volume_Å3_per_atom": 12.42, "magnetic_order": "none", "formation_energy_with_spin_orbit_eV_per_atom": -0.817, "band_gap_with_spin_orbit_eV": 0.0, "states_at_fermi_level_with_spin_orbit_per_eV_per_atom": 0.22, "dimensions_of_bonding": 3, "is_polar": false, "nearest_neighbours_Å": {"W–N": 2.19, "Ta–N": 2.21}, "neighbours": {"Ta": "5 N (4 at 2.21 and 1 at 2.26 Å), 5 W (4 at 2.86 and 1 at 3.40 Å) and 8 Ta (4 at 3.08 and 4 at 3.39 Å)", "W": "1 N at 2.19 Å, 8 W (4 at 2.68 and 4 at 3.08 Å) and 5 Ta (4 at 2.86 and 1 at 3.40 Å)", "N": "1 W at 2.19 Å and 5 Ta (4 at 2.21 and 1 at 2.26 Å) [NWTa₅ octahedron, angles 81 to 99°]"}, "lowest_mixture_of_other_formulas": [{"formula": "TaN", "space_group": "P-62m", "share_of_atoms": 0.667, "formation_energy_eV_per_atom": -1.359, "structure_is_from": "the Materials Project"}, {"formula": "W", "share_of_atoms": 0.333}], "energy_above_that_mixture_meV_per_atom": 78}, "structure": {"origin_choice": 2, "cell": {"a": 3.081, "c": 7.851}, "sites": [["Ta", "2c", 0.25, 0.25, 0.1658], ["W", "2c", 0.25, 0.25, 0.5991], ["N", "2c", 0.25, 0.25, 0.8779]], "relaxed_in": "r²SCAN", "before_relaxation": {"source": "a calculated one from the Alexandria database", "space_group": "P4/nmm", "origin_choice": 2, "cell": {"a": 3.103, "c": 7.889}, "sites": [["Ta", "2c", 0.25, 0.25, 0.1636], ["W", "2c", 0.25, 0.25, 0.5994], ["N", "2c", 0.25, 0.25, 0.8766]]}}, "notes_on_the_results": {"notes": ["Through its 5 N, Ta shares edges with 8 Ta, and corners with 4 Ta (Ta–N–Ta 162°). That count leaves out W.", "No lower state came from starting with parallel spins.", "Its electrons could fill whole bands, but these overlap the next by at least 1.35 eV."]}, "run_times": {"relaxation_and_ground_state": ["The learned potential PET-MAD, first guess at the structure, which DFT may not use (6 atoms): 11 s on 4 vCPUs (Intel Xeon).", "Our DFT code, r²SCAN single point, 5 runs (6 atoms): from 3 s (128 k-points, spin-polarised) to 11 s (1,152 k-points) on 4 vCPUs, summing to 29 s.", "Our DFT code, r²SCAN relaxation (6 atoms, 486 k-points, 7 steps): 18 s on 4 vCPUs (Intel Xeon Platinum 8259CL).", "Our DFT code, r²SCAN single point with band energies (6 atoms, 588 k-points, bands at 270 k-points): 10 s on 4 vCPUs (Intel Xeon 6975P-C).", "Our DFT code, r²SCAN single point with density of states (6 atoms, 288 k-points, 2,304-point k-mesh for the density of states): 12 s on 4 vCPUs (Intel Xeon).", "Our DFT code, r²SCAN+SOC single point with density of states (6 atoms, 288 k-points, 2,304-point k-mesh for the density of states): 42 s on 4 vCPUs (Intel Xeon Platinum 8488C).", "Together these used 8.1 vCPU-minutes."]}}